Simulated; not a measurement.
{"formula": "Hg2Mn2SF6", "space_group": "Fd-3m", "property": "infrared spectrum", "method": {"name": "PBEsol+U (U = 3.9 eV on Mn), from the harmonic vibrations at Γ and the Born charges", "program": "dft", "known_error": "In our tests of r²SCAN on 200 measured infrared and Raman lines of 41 crystals, half of the frequencies were within 1.6% and nine in ten within 7%, soft ones worst, but no intensity was compared with a measurement; none of those tests was on a magnet or was in PBEsol+U."}, "notes": ["By symmetry, the optical modes are A1g + Eg + 4T2g, seen in Raman spectra alone; 7T1u, seen in infrared spectra alone; and 3A2u + 3Eu + 2T1g + 4T2u, seen in neither.", "Only a few kinds of bond are examined in naming a mode's motion, so it may also stretch others.", "The magnetic order has less symmetry than the atoms, and the modes are averaged over its domains, so any splitting that it causes is left out.", "The lines are at their harmonic, transverse frequencies, and a negative one is imaginary. Stability away from Γ wasn't calculated. Intensities are areas, averaged over directions and for a mole of the formula as it's written. A relative one has the largest as 100, and is null where symmetry forbids the line. Only the main shares of the kinetic energy are given.", "The values leave out spin–orbit coupling.", "The remaining notes are on the crystal's structure and ground state.", "In our tests on five chlorides and bromides, the gap in r²SCAN with a U was up to 1.5 eV too narrow. We have tested no fluoride, whose gap may be several eV too narrow.", "r²SCAN+U can choose the wrong magnetic order, or give one to a crystal that really has none."], "caution": "Some of these results are doubtful; see the notes after them.", "values": {"infrared_active_lines": 7, "strongest_line_cm-1": 263, "its_intensity_km_per_mol": 880, "total_intensity_km_per_mol": 2540, "highest_polar_longitudinal_frequency_cm-1": 393, "lines": [{"frequency_cm-1": -17, "symmetry": "T2u", "relative_intensity": null, "raman_active": false, "kinetic_energy": "Hg 99%"}, {"frequency_cm-1": 43, "symmetry": "T1u", "relative_intensity": 29, "raman_active": false, "kinetic_energy": "Hg 58%, F 27%"}, {"frequency_cm-1": 55, "symmetry": "Eu", "relative_intensity": null, "raman_active": false, "kinetic_energy": "Hg 97%"}, {"frequency_cm-1": 68, "symmetry": "T1u", "relative_intensity": 0, "raman_active": false, "kinetic_energy": "Hg 59%, Mn 23%"}, {"frequency_cm-1": 107, "symmetry": "T1g", "relative_intensity": null, "raman_active": false, "kinetic_energy": "F 100%"}, {"frequency_cm-1": 110, "symmetry": "T2u", "relative_intensity": null, "raman_active": false, "kinetic_energy": "F 50%, Mn 49%"}, {"frequency_cm-1": 111, "symmetry": "Eu", "relative_intensity": null, "raman_active": false, "kinetic_energy": "F 78%, Mn 21%"}, {"frequency_cm-1": 134, "symmetry": "T1u", "relative_intensity": 73, "raman_active": false, "kinetic_energy": "F 49%, Mn 47%"}, {"frequency_cm-1": 152, "symmetry": "T2g", "relative_intensity": null, "raman_active": true, "kinetic_energy": "F 100%"}, {"frequency_cm-1": 157, "symmetry": "T1u", "relative_intensity": 5, "raman_active": false, "kinetic_energy": "F 93%"}, {"frequency_cm-1": 159, "symmetry": "T2u", "relative_intensity": null, "raman_active": false, "kinetic_energy": "F 64%, Mn 36%"}, {"frequency_cm-1": 163, "symmetry": "Eg", "relative_intensity": null, "raman_active": true, "kinetic_energy": "F 100%"}, {"frequency_cm-1": 165, "symmetry": "A2u", "relative_intensity": null, "raman_active": false, "kinetic_energy": "Hg 100%"}, {"frequency_cm-1": 205, "symmetry": "T2g", "relative_intensity": null, "raman_active": true, "kinetic_energy": "F 93%"}, {"frequency_cm-1": 230, "symmetry": "A2u", "relative_intensity": null, "raman_active": false, "kinetic_energy": "F 96%"}, {"frequency_cm-1": 233, "symmetry": "A2u", "relative_intensity": null, "raman_active": false, "kinetic_energy": "Mn 96%"}, {"frequency_cm-1": 263, "symmetry": "T1u", "relative_intensity": 100, "raman_active": false, "kinetic_energy": "Mn 79%, F 18%", "motion": "stretches Mn–F"}, {"frequency_cm-1": 277, "symmetry": "Eu", "relative_intensity": null, "raman_active": false, "kinetic_energy": "Mn 76%, F 21%", "motion": "stretches Mn–F"}, {"frequency_cm-1": 287, "symmetry": "A1g", "relative_intensity": null, "raman_active": true, "kinetic_energy": "F 100%"}, {"frequency_cm-1": 287, "symmetry": "T1g", "relative_intensity": null, "raman_active": false, "kinetic_energy": "F 100%", "motion": "stretches Mn–F"}, {"frequency_cm-1": 321, "symmetry": "T2g", "relative_intensity": null, "raman_active": true, "kinetic_energy": "S 93%"}, {"frequency_cm-1": 344, "symmetry": "T1u", "relative_intensity": 74, "raman_active": false, "kinetic_energy": "F 80%, Mn 16%", "motion": "stretches Mn–F"}, {"frequency_cm-1": 370, "symmetry": "T1u", "relative_intensity": 7, "raman_active": false, "kinetic_energy": "S 81%"}, {"frequency_cm-1": 384, "symmetry": "T2u", "relative_intensity": null, "raman_active": false, "kinetic_energy": "F 85%", "motion": "stretches Mn–F"}, {"frequency_cm-1": 426, "symmetry": "T2g", "relative_intensity": null, "raman_active": true, "kinetic_energy": "F 100%", "motion": "stretches Mn–F"}]}, "structure": {"origin_choice": 2, "cell": {"a": 11.013}, "sites": [["Hg", "16c", 0, 0, 0], ["Mn", "16d", 0.5, 0.5, 0.5], ["S", "8a", 0.125, 0.125, 0.125], ["F", "48f", 0.4233, 0.125, 0.125]], "relaxed_in": "r²SCAN+U (U = 1.7 eV on Mn)", "starting_structure": "a measured one from the Crystallography Open Database"}, "ground_state": {"method": "r²SCAN+U", "program": "dft", "energy_above_hull_meV_per_atom": 0, "magnetic_order": "antiferromagnetic"}, "notes_on_the_results": {"notes": ["In r²SCAN+U the gap is under 0.3 eV, so the crystal was relaxed again in PBEsol+U, with a U of 3.9 eV on Mn. These results are for that crystal, and the structure that is given is the one from which it began. The new cell is 0.7% smaller, and its gap on the k-mesh is 0.31 eV.", "The Born charges, as means over directions and each element's atoms, are 1.93 for Hg, 2.46 for Mn, −0.62 for S and −1.36 for F. A line's dipole needn't follow from the mean Born charges, since their principal values run from 1.81 to 2.79 for Mn. A flat surface's strongest phonon polariton, at which the permittivity is −1, lies at 383 cm⁻¹, and most of its motion is that of lines of higher frequency than the one at 263 cm⁻¹.", "The lowest vibration at Γ, at 17i cm⁻¹, is too near zero to tell whether the crystal would distort."]}, "run_times": {"this_property": ["PBEsol+U single point, 4 runs (22 atoms, spin-polarised): from 8 s (16 k-points, light settings) to 13 s (3×3×3 k-mesh) on 4 vCPUs (AMD EPYC), summing to 42 s.", "PBEsol+U single point, 2 runs (22 atoms, spin-polarised): 13 s (128 k-points) and 14 s (5×5×5 k-mesh) on 16 vCPUs (AMD EPYC).", "PBEsol+U search for the lowest filling of the orbitals, 2 runs (22 atoms, 2×2×2 k-mesh, spin-polarised, light settings): 12 to 13 s each on 4 vCPUs (AMD EPYC).", "PBEsol+U relaxation (22 atoms, 4×4×4 k-mesh, spin-polarised, 5 steps): 22 s on 16 vCPUs (AMD EPYC).", "PBEsol+U single point with band energies, 2 runs (22 atoms, 5×5×5 k-mesh, spin-polarised): 11 s (bands at 4 k-points) and 32 s (bands at 92 k-points) on 16 vCPUs (AMD EPYC).", "PBEsol+U DFPT Γ-point phonons, permittivity and Born charges with their ground state (22 atoms, 5×5×5 k-mesh, further k-points of its own for the field's response, spin-polarised): 11 min on 16 vCPUs (AMD EPYC).", "PBEsol+U DFPT Γ-point phonons with their ground state (22 atoms, 8×8×8 k-mesh, spin-polarised): 17 min on 16 vCPUs (AMD EPYC).", "Together these used 7.9 vCPU-hours."]}}